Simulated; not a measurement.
{"formula": "C7H4Cl2O", "space_group": "P2_1/c", "property": "Bader charges", "method": {"name": "r²SCAN+rVV10, with Bader's analysis of the density", "program": "our DFT code", "known_error": "In our tests on over 100 crystals, our DFT code's and VASP's mean charges of an element differed by 0.01 e in the median, and by about 0.3 e at most, in perchlorates, where our DFT code's match a calculation with all the electrons."}, "notes": ["Sites are numbered by element in the order of the structure's list, and are given only where an element's atoms differ by 0.05 e or more.", "A Bader charge is not an oxidation state: in a salt it's usually smaller, and in an alloy it also counts how the atoms share the space.", "Our own script averages the atoms' charges, and gives any maximum of the density on a bond between two like atoms of a non-metal or metalloid to those atoms.", "The remaining notes are on the crystal's structure and ground state.", "In a crystal of molecules, the gap in r²SCAN+rVV10 was typically 35 to 45% narrower than by G₀W₀ in our tests."], "values": {"mean_charges_e": {"C": 0.18, "H": 0.1, "O": -1.17, "Cl": -0.22}, "charges_of_unlike_sites_e": {"C1": 0.03, "C2": 0.0, "C3": 0.03, "C4": 0.03, "C5": 1.04, "C6": 0.06, "C7": 0.04, "H1": 0.07, "H2": 0.09, "H3": 0.09, "H4": 0.13}, "mean_basin_volumes_Å3": {"C": 9.5, "H": 5.9, "O": 16.9, "Cl": 28.0}}, "structure": {"cell": {"a": 3.748, "b": 13.502, "c": 12.898, "beta": 90.06}, "sites": [["C", "4e", 0.058, 0.2245, 0.4679], ["C", "4e", 0.0844, 0.6291, 0.6817], ["C", "4e", 0.0835, 0.1034, 0.9103], ["C", "4e", 0.1166, 0.7027, 0.1262], ["C", "4e", 0.137, 0.1441, 0.5416], ["C", "4e", 0.1523, 0.1758, 0.9838], ["C", "4e", 0.1849, 0.7262, 0.7008], ["H", "4e", -0.0307, 0.0777, 0.5322], ["H", "4e", 0.1407, 0.5727, 0.7393], ["H", "4e", 0.1615, 0.0276, 0.9254], ["H", "4e", 0.3188, 0.7457, 0.7722], ["O", "4e", 0.3693, 0.1461, 0.6074], ["Cl", "4e", 0.2542, 0.5821, 0.153], ["Cl", "4e", 0.3393, 0.1365, 0.0996]], "relaxed_in": "r²SCAN+rVV10", "starting_structure": "a measured one from the Crystallography Open Database"}, "ground_state": {"method": "r²SCAN+rVV10", "program": "our DFT code", "energy_above_hull_meV_per_atom": 292, "magnetic_order": "none"}, "run_times": {"this_property": ["Our DFT code, r²SCAN+rVV10 single point with Bader charges (56 atoms, 56 k-points): 43 s on 16 vCPUs (Intel Xeon)."]}}